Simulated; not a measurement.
{"formula": "LaTiO2N", "space_group": "P2_1", "property": "band gap", "method": {"name": "HSE06, without phonons or spin–orbit coupling, but for the values that name the coupling", "program": "dft", "known_error": "In our tests on 25 oxides of early transition metals to which it gave 2 to 4 eV, HSE06 missed the measured gap, mostly an edge of absorption, by 0.4 eV on average, and was usually too wide."}, "values": {"band_gap_eV": 2.5, "gap_type": "direct", "valence_top_at": "Γ", "conduction_bottom_at": "Γ", "least_direct_gap_eV": 2.5, "band_gap_with_spin_orbit_eV": 2.5}, "structure": {"cell": {"a": 5.543, "b": 5.558, "c": 7.993, "beta": 90.44}, "sites": [["La", "2a", 0.2485, 0, 0.2416], ["La", "2a", 0.2477, 0.9918, 0.7572], ["Ti", "2a", 0.249, 0.4949, 0.5146], ["Ti", "2a", 0.2651, 0.497, 0.9973], ["O", "2a", 0.0482, 0.1778, 0.9869], ["O", "2a", 0.0518, 0.787, 0.4854], ["O", "2a", 0.2372, 0.4489, 0.2517], ["O", "2a", 0.4521, 0.1874, 0.5142], ["N", "2a", 0.2442, 0.5129, 0.7459], ["N", "2a", 0.4569, 0.7752, 0.0133]], "relaxed_in": "r²SCAN", "starting_structure": "a calculated one from the Alexandria database"}, "ground_state": {"method": "r²SCAN", "program": "dft", "energy_above_hull_meV_per_atom": 0, "band_gap_eV": 1.58, "magnetic_order": "none"}, "notes_on_the_results": {"notes": ["Spin–orbit coupling doesn't change the gap in r²SCAN on this structure, and so is taken not to change HSE06's."]}, "run_times": {"this_property": ["HSE06 single point with band energies (20 atoms, 32 k-points, bands at 1 k-point): 22 s on 16 vCPUs (AMD EPYC).", "r²SCAN+SOC single point with band energies (20 atoms, 36 k-points, with a search for the band edges over many further k-points): 69 s on 16 vCPUs (AMD EPYC).", "Together these used 24 vCPU-minutes.", "Of these, the runs added for a study of the band edges with spin–orbit coupling (methods run: r²SCAN+SOC) used 18 vCPU-minutes.", "A calculation may also rest on runs that weren't added for it."]}}